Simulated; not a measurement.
{"formula": "Ca10(PO4)6Se", "space_group": "P-3", "property": "electric field gradients and quadrupole couplings", "method": {"name": "r²SCAN", "program": "dft", "known_error": "In our tests on 74 crystals, 83 quadrupole couplings of various elements lay typically 10% from the measured ones, and within 25% four times in five, though small ones can be far off."}, "notes": ["The gradients are for atoms at rest. Vzz is the tensor's principal value of largest size. A coupling is the size of eQVzz/h, for the isotope's tabulated quadrupole moment Q (Stone, IAEA, INDC(NDS)-0833, 2021). A site's number counts its element's sites in the structure's order.", "The remaining notes are on the crystal's structure and ground state.", "The gap in r²SCAN is typically 20 to 30% too narrow, by our tests."], "structure": {"cell": {"a": 9.497, "c": 6.827}, "sites": [["Ca", "2d", "1/3", "2/3", 0.0124], ["Ca", "2d", "1/3", "2/3", 0.5204], ["Ca", "6g", 0.0128, 0.2626, 0.7496], ["P", "6g", 0.029, 0.4002, 0.2511], ["O", "6g", 0.0704, 0.3069, 0.4043], ["O", "6g", 0.0993, 0.3902, 0.0525], ["O", "6g", 0.1159, 0.5838, 0.302], ["O", "6g", 0.1569, 0.6734, 0.7551], ["Se", "1a", 0, 0, 0]], "relaxed_in": "r²SCAN", "starting_structure": "a measured one from the Crystallography Open Database"}, "values": {"sites": {"Ca1": {"Vzz_1e21_V_per_m2": 1.32, "asymmetry": 0.0, "isotope": "43Ca", "quadrupole_coupling_size_MHz": 1.3, "highest_NQR_line_MHz": 0.278}, "Ca2": {"Vzz_1e21_V_per_m2": -2.58, "asymmetry": 0.0, "isotope": "43Ca", "quadrupole_coupling_size_MHz": 2.54, "highest_NQR_line_MHz": 0.545}, "Ca3": {"Vzz_1e21_V_per_m2": -3.71, "asymmetry": 0.32, "isotope": "43Ca", "quadrupole_coupling_size_MHz": 3.66, "highest_NQR_line_MHz": 0.777}, "P": {"Vzz_1e21_V_per_m2": -0.76, "asymmetry": 0.6}, "O1": {"Vzz_1e21_V_per_m2": 7.87, "asymmetry": 0.3, "Vzz_axis": "towards a neighbouring P", "isotope": "17O", "quadrupole_coupling_size_MHz": 4.87, "highest_NQR_line_MHz": 1.44}, "O2": {"Vzz_1e21_V_per_m2": 7.65, "asymmetry": 0.18, "Vzz_axis": "towards a neighbouring P", "isotope": "17O", "quadrupole_coupling_size_MHz": 4.74, "highest_NQR_line_MHz": 1.41}, "O3": {"Vzz_1e21_V_per_m2": 7.76, "asymmetry": 0.17, "Vzz_axis": "towards a neighbouring P", "isotope": "17O", "quadrupole_coupling_size_MHz": 4.8, "highest_NQR_line_MHz": 1.43}, "O4": {"Vzz_1e21_V_per_m2": 8.26, "asymmetry": 0.19, "Vzz_axis": "at right angles to c (towards a neighbouring P)", "isotope": "17O", "quadrupole_coupling_size_MHz": 5.11, "highest_NQR_line_MHz": 1.52}, "Se": {"Vzz_1e21_V_per_m2": 10.7, "asymmetry": 0.0}}}, "ground_state": {"method": "r²SCAN", "program": "dft", "energy_above_hull_meV_per_atom": 0, "magnetic_order": "none"}, "notes_on_the_results": {"notes": ["By Löwdin's projections, O1's p orbital along the axis of Vzz holds 1.57 electrons, and the two across it 1.77 each on average; O3's p orbital along the axis of Vzz holds 1.56 electrons, and the two across it 1.77 each on average; O4's p orbital along the axis of Vzz holds 1.56 electrons, and the two across it 1.77 each on average. These counts move charge from anions to cations, so they compare only between sites with like neighbours, and to about 0.03 electron. In our tests such counts followed large changes of a gradient, but not always those of about 10%."]}, "run_times": {"this_property": ["r²SCAN single point with electric field gradients (41 atoms, 96 k-points): 12 s on 16 vCPUs (AMD EPYC).", "r²SCAN single point (41 atoms, 96 k-points): 20 s on 16 vCPUs (AMD EPYC).", "Together these used 8.5 vCPU-minutes."]}}